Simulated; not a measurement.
{"formula": "Y2Ag2Al", "space_group": "Immm", "property": "optical response and colour of a metal", "method": {"name": "r²SCAN", "program": "dft", "known_error": "In our tests on 21 metals, its reflectance near 633 nm missed the measured one by 4 percentage points in the median, but by 19 to 28 in copper, TiN and AuAl₂, and in an earlier test by 38 in VN."}, "notes": ["The spectrum is that of independent particles, without local fields or spin–orbit coupling. The free electrons' damping isn't calculated, but taken as 0.1 eV. The transitions between bands are smeared by 0.1 eV, and their lifetimes, which would smooth peaks and dips, are left out.", "A reflectance is a flat surface's at normal incidence, and the colour is that of its mirror reflection in daylight. They and ε are means over polarisations. The film is free-standing and has that mean ε, and the sunlight is AM1.5G. The sphere is far smaller than the wavelength, and a value for a range is a mean over photon energy.", "r²SCAN puts the filled d bands of Ag too high, so any transitions from them begin too low, in a true metal by some tenths of an eV. These are the figures of the magnetic order that is given, and can change much with that order. The plasma energy and colour can be far off if the moments are false.", "The lowest plasmon is taken as the first energy at which ε₁ rises through zero with an ε₂ under 2, or under 5 if that zero is sharp. The strongest peak of energy loss can lie far higher. Over 8 eV ε₁ often grazes zero, so the plasmon can be many eV wide, and another zero could have counted. Its energy hasn't been tested against measurement."], "caution": "The crystal's structure or ground state is in some doubt; see the notes after the results.", "values": {"unscreened_plasma_energy_of_free_electrons_eV": 4.13, "least_unscreened_plasma_energy_over_polarisations_eV": 3.74, "polarisation_of_plasmon_and_onset": "along a", "lowest_plasmon_eV": 12.41, "interband_onset_eV": null, "reflectance_percent": {"450 nm": 49, "550 nm": 61, "633 nm": 68, "650 nm": 69}, "permittivity_at_633_nm": {"ε1": -11, "ε2": 11}, "interband_ε2": {"0.5 eV": 65, "0.75 eV": 41, "1 eV": 43, "1.25 eV": 35, "1.5 eV": 24, "2 eV": 11, "3 eV": 4.9, "5 eV": 6.0}, "plasmonic_quality_−ε1/ε2_at_633_nm": 0.96, "colour_CIELAB": {"L*": 82, "a*": 3, "b*": 11, "C*": 12}, "sunlight_absorbed_by_an_opaque_piece_percent": 35, "daylight_through_a_10_nm_film_percent": 40, "width_of_hyperbolic_range_eV": 0.0, "absorption_of_a_small_sphere_in_water_um2_per_um3": {"400 to 700 nm": 32, "700 to 1350 nm": 4.4}, "mean_interband_ε2_from_800_to_2500_nm": 40}, "structure": {"cell": {"a": 4.421, "b": 5.838, "c": 8.821}, "sites": [["Y", "4i", 0, 0, 0.2994], ["Ag", "4g", 0, 0.2636, 0], ["Al", "2b", 0, 0.5, 0.5]], "relaxed_in": "r²SCAN", "starting_structure": "a calculated one from the Alexandria database"}, "ground_state": {"method": "r²SCAN", "program": "dft", "energy_above_hull_meV_per_atom": 59, "magnetic_order": "ferromagnetic", "kind_of_order_is_decided_in_this_method": false}, "notes_on_the_results": {"notes": ["The free electrons' plasma energy is 4.13 eV (4.5 along a, 4.1 along b and 3.7 along c). The plasmon is given for light polarised along a, where the crystal conducts best. That polarisation's ε₁ first rises through zero at 2.79 eV, but with an ε₂ of 5.6 that is too damped to count as a plasmon. The lowest zero that is sharp, or has little loss, is the plasmon at 12.41 eV.", "Up to 8 eV, the mean ε₂ of the transitions between bands has a local peak of 7.2 at 5.6 eV. For light polarised along a, the ε₂ of the transitions between bands is already over 1 at 0.3 eV, the lowest energy that is looked at, so no onset is given. A clear window, in which it stays under 1 just above the plasmon, is looked for only where the plasmon lies under 5 eV.", "At 633 nm, by axis, ε is −8.7 + 7.2i along a, −17 + 14i along b and −7.1 + 13i along c. Depending on the polarisation, it reflects 69% along a, 76% along b and 60% along c, a contrast of 15 points by the unrounded values.", "Between 0.5 and 5 eV, a small sphere of it in water absorbs with its most prominent peak at 3.08 eV, where its cross-section for each volume is 53 μm² per μm³ and ε is −3.9 + 4.7i for the polarisation that absorbs most. The sphere's plasmon needs ε₁ near −3.5 and a small ε₂.", "From 4.32 eV to 5.76 eV, ε₁ is negative for one polarisation and positive for another, and that is the widest of several such stretches. But to count as hyperbolic it has to be larger in size than ε₂ in both, and no such range is 0.05 eV wide. Within that stretch it comes nearest at 4.71 eV, where ε is −2.0 + 7.1i along a, 1.3 + 4.6i along b and 1.1 + 7.3i along c.", "The remaining notes are on the crystal's structure and ground state.", "The magnetic order is undecided, since the lowest states are too close to rank with confidence. DFT often gives a metal weak moments that the real one lacks, so this one's may not be real."]}, "run_times": {"this_property": ["r²SCAN single point with independent-particle optics (5 atoms, 864 k-points, 432-point k-mesh for the optics, 77 bands, k·p interpolation between the k-points, spin-polarised): 3.5 min on 4 vCPUs (Intel Xeon)."]}}